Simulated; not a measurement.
{"formula": "RbH2PO4", "space_group": "Fdd2", "property": "effective masses", "method": {"name": "r²SCAN without spin–orbit coupling or phonons, as the bare bands' conductivity masses, averaged over each edge's carriers at 300 K", "program": "The DFT code and BoltzTraP2 26.3.1", "known_error": "We have no test on bands as narrow as its holes', whose masses depend strongly on the functional, and whose real carriers often hop as small polarons, while in our tests the electrons' masses of 12 semiconductors were 8% off HSE06's."}, "notes": ["A carrier's mass is the harmonic mean over directions.", "The distance to the next band is the least at one k-point, among the states within 0.1 eV of the edge.", "The remaining notes are on the crystal's structure and ground state.", "The gap in r²SCAN is typically 20 to 30% too narrow, by our tests."], "structure": {"cell": {"a": 10.739, "b": 10.878, "c": 7.285}, "sites": [["Rb", "8a", 0, 0, 0], ["H", "16b", 0.0708, 0.2095, 0.6346], ["P", "8a", 0, 0, 0.5187], ["O", "16b", 0.0289, 0.3856, 0.1287], ["O", "16b", 0.1138, 0.0288, 0.3873]], "relaxed_in": "r²SCAN", "starting_structure": "a calculated one from the Materials Project"}, "values": {"electron_mass_mₑ": 0.51, "electron_masses_by_direction_mₑ": {"along b": 0.49, "along a": 0.49, "along c": 0.54}, "electron_density_of_states_mass_mₑ": 0.5, "effective_density_of_conduction_states_at_300_K_per_cm3": 8.9e+18, "conduction_bottom_at": "Γ", "distance_to_the_next_conduction_band_eV": 2.08, "hole_mass_mₑ": 12, "hole_masses_by_direction_mₑ": {"along b": 7.8, "along c": 11, "along a": 42}, "hole_density_of_states_mass_mₑ": 14, "effective_density_of_valence_states_at_300_K_per_cm3": 1.3e+21, "valence_top_at": "Γ", "distance_to_the_next_valence_band_eV": 0.0}, "ground_state": {"method": "r²SCAN", "program": "dft", "energy_above_hull_meV_per_atom": 0, "magnetic_order": "none"}, "run_times": {"this_property": ["r²SCAN single point with band energies (16 atoms, 45 k-points, bands at 57 k-points): 14 s on 4 vCPUs (AMD EPYC).", "r²SCAN single point with band energies, 4 runs (16 atoms, 45 k-points): from 12 s (bands at 107 k-points) to 22 s (bands at 320 k-points) on 16 vCPUs (AMD EPYC), summing to 67 s.", "BoltzTraP2, band interpolation and Boltzmann transport (16 atoms, 6 bands, 384 irreducible k-points): 5 s on 4 vCPUs (AMD EPYC).", "Together these used 19 vCPU-minutes."]}}